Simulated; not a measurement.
{"formula": "Cu2CrF6", "space_group": "Pnnm", "property": "magnetic ground state among collinear orders", "method": {"name": "r²SCAN+U (U = 1 eV on Cr)", "program": "dft", "known_error": "On oxides and halides with a U in our tests, it told rightly whether a magnet has a net moment or is an antiferromagnet in 158 of 184, missed measured ordered moments by 0.3 μB on average, and gave an order to 10 of 11 that really have none. Its competing phases and elements may have used any of our builds. Put on one zero, their energies agreed within 0.13 meV per atom in nine of ten, but about one magnetic run in fifty ended in another state."}, "notes": ["The moments are spins alone, and a site's is that within a sphere whose radius is about 0.4 of its atom's shortest bond.", "The polarisation is averaged over about 0.1 eV."], "caution": "Some of these results are doubtful; see the notes after them.", "structure": {"cell": {"a": 4.834, "b": 5.506, "c": 8.581}, "sites": [["Cu", "4e", 0, 0, 0.1892], ["Cr", "2c", 0, 0.5, 0], ["F", "4g", 0.1734, 0.1829, 0], ["F", "8h", 0.235, 0.6321, 0.1584]], "relaxed_in": "r²SCAN+U (U = 1 eV on Cr)", "starting_structure": "a calculated one from the Alexandria database"}, "values": {"magnetic_order": "ferrimagnetic", "kind_of_order_is_decided_in_this_method": false, "net_moment_μB_per_formula_unit": 2.0, "magnetisation_T": 0.2, "site_moments_μB": {"Cu": -0.43, "Cr": 2.43}, "spin_polarisation_at_fermi_level_percent": 100, "whole_band_gap_of_the_insulating_spin_eV": 3.51, "list_of_orders": [{"order": "the ground state's order (spins opposed in all of the Cr–Cu pairs at 3.20 Å, all at 3.60 Å and none of the Cu–Cu pairs at 5.33 Å)", "energy_meV_per_magnetic_atom": -10.8}, {"order": "spins opposed in all of the Cr–Cu pairs at 3.20 Å, half at 3.60 Å and all of the Cu–Cu pairs at 5.33 Å", "energy_meV_per_magnetic_atom": -7.8}, {"order": "spins opposed in all of the Cr–Cu pairs at 3.20 Å, half at 3.60 Å and none of the Cu–Cu pairs at 5.33 Å", "energy_meV_per_magnetic_atom": -7.4}, {"order": "parallel spins", "energy_meV_per_magnetic_atom": 0}]}, "ground_state": {"method": "r²SCAN+U", "program": "dft", "energy_above_hull_meV_per_atom": 67}, "notes_on_the_results": {"notes": ["By their coarse meshes of k-points, the list's energies can be several meV off.", "The magnetic order is undecided, since the lowest states are too close to rank with confidence. One of them has opposed spins and no net moment, and the values are for another. Spins are opposed in all of the Cr–Cu pairs at 3.20 Å and in none of the Cu–Cu pairs at 3.25 Å.", "This is the lowest state found from 25 collinear starts. The list's distances and energies, per Cu or Cr atom, are from rougher runs with fewer k-points, on the structure relaxed from parallel spins. With the full k-points, and relaxed only where that promised a gain, this state lies 10.8 meV per Cu or Cr atom below parallel spins. Relaxing this order promised next to no gain, so its structure is the one to which the parallel start relaxed. The list leaves out further states, from −6.1 up.", "The electrons with a U may settle in several states, and this is the lowest that a search found in this cell.", "It is a half-metal, with its gap in the minority spin.", "The crystal comes out as a metal with its U, which suits insulators: a U favours moments, and an order of charges or orbitals that would open a gap can be missed."]}}